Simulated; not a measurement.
{"film": "amorphous In–Ga oxide (In:Ga = 3:1)", "defect": "an oxygen vacancy", "method": "Plane-wave PAW DFT in VASP 6.6.1, with the potentials In_d, Ga_d_GW, Zn, O and H, at 450 eV, in a periodic amorphous cell of about 72 metal atoms, made self-consistent at the one k-point (¼, ¼, ¼). Each run begins with a rough one in PBEsol, which in a charged cell gives a BRMIX warning, as it starts from neutral atoms. Every run is a single point at a structure that r²SCAN relaxed in our DFT code, in a cell that a learned potential had quenched. A defect's structure is a minimum from a search about one site. It needn't be the lowest there, nor its charge the stable one. The cell has one defect for about 100 O, and a uniform background cancels any charge. Its O are matched to the perfect film's by the least movement, which also names any vacant site, and a distance from the defect is from the nearest of that site and its H. r²SCAN and LAK are meta-GGAs, and HSE06 is a screened hybrid. A hyperfine coupling, as ESR or ENDOR sees it, is between the cell's one unpaired electron and a nucleus, with the atoms at rest, scalar relativity and no spin–orbit coupling. It has an isotropic (Fermi contact) part and a dipolar one, and its principal values include both. The core's polarisation is included for O, and left out for the metals. The nuclear g-factors are 5.586 for ¹H, −0.758 for ¹⁷O, 1.231 for ¹¹⁵In, 1.344 for ⁶⁹Ga and 0.350 for ⁶⁷Zn, from PySCF's table. An atom's spin is that within its own sphere, so the atoms' spins add up to less than one, and H's small sphere holds only about 37% of a neutral H atom's. The spread is the share of the atoms over which the spin lies, by the participation ratio of their spins' sizes. The pattern's standard deviation is that in field of all the ESR lines together, resolved splittings included, from the couplings of all the cell's In, Ga and H, taken as those isotopes, over all directions, at a g of 2 and in a much greater field. It isn't one line's width, and where one nucleus gives most of it, ESR may see separate lines. In, Ga and Zn count as bonded to O within 2.65, 2.35 and 2.5 Å, and to H within 2.45, 2.2 and 2.25, and H to O within 1.3.", "film's_making": "The film is modelled by 8 cubic, periodic and stoichiometric cells of 180 atoms, with no surface and no hydrogen of their own. A learned potential cooled each from a melt, at 10 K/ps from 1,900 to 700 K, at no pressure. r²SCAN relaxed the cells to zero pressure, though a cube keeps a shear stress of about 1 GPa, and aged them: it put a vacancy (neutral, and +2) or a proton at each O, or a hydride beside each metal atom, relaxed, undid that and relaxed again, and kept any form that was over 0.04 eV lower with no O–O or metal–metal bond. A wider search can still find lower ones. A sputtered or ALD film isn't made so, and its structure may differ.", "known_errors": "Such a form is almost never the stable one, and many sites have none. Of about 2,100, 99% lay over the mean of the two neighbouring charges in HSE06, and a neutral H atom by 1.7 to 3.2 eV. In eight small radicals in r²SCAN, each element's largest principal values were on average within 3% of those of PySCF with all electrons. In another, whose spin lies in a p orbital of O, r²SCAN's isotropic part there was 50% too large, and HSE06's 4%. At a Zn with spin in its d shell, the core's term that is left out can exceed the isotropic coupling. In six defects' cells in r²SCAN, four k-points moved the largest isotropic coupling by at most 3%, though in three the gap closed, so a larger cell, which wasn't tried, might not hold the electron so. LAK's and HSE06's values are at r²SCAN's structure, and would differ at their own. No second code has repeated a film.", "lab_check": "Against the largest principal values at ten nuclei, of interstitial Zn in ZnSe, H in CaF₂, muonium in MgO and the radicals ZnH, GaO and InO, HSE06's median miss was 5%, with eight within 30%, which passes our bars of 15% and three quarters. r²SCAN's was 5%, and LAK's 6%. But the only Ga and In among them, in GaO and InO, were 46 and 68% too small in HSE06, 30 and 44% in r²SCAN, and 10 and 12% in LAK. We found no measured coupling of a vacancy, or in a film.", "series": "Hyperfine couplings: oxygen vacancies in amorphous In–Ga oxide (In:Ga = 3:1)", "cell": {"name": "cell 3, site 103", "atoms_with_no_defect": "In54 Ga18 O108", "side_Å": 13.35, "film's_density_g/cm³": 6.51}, "charge": "+1", "metals_about_the_vacant_site_in_the_perfect_film": "In4", "atoms_within_4_Å_of_the_defect_or_described_below,_by_their_numbers_in_this_cell,_xyz_in_Å": "the vacant site: 0.00 0.00 0.00; O 87: -1.84 0.50 -0.40; In 10: 1.99 0.18 -0.29; In 51: -0.52 0.62 -2.04; In 27: -1.41 0.59 1.71; O 104: 0.04 -0.70 2.31; O 81: -0.05 2.11 1.55; O 113: 1.72 -2.13 -0.21; O 127: -0.40 -1.58 -2.48; In 14: 0.52 -2.55 1.47; O 152: 1.54 0.34 -2.66; Ga 57: -3.10 -0.83 -0.12; O 159: -0.19 2.73 -1.68; O 124: -2.86 -1.04 1.66; O 111: 2.86 1.23 1.54; O 166: -0.71 -3.48 0.07; In 39: -0.76 3.51 0.23; In 45: 0.59 -3.26 -1.68; O 177: 2.95 2.15 -0.93; O 174: 2.54 -1.85 2.42; In 3: 4.58 2.12 0.52", "about_this_form": ["In r²SCAN this form's highest filled level lies over the conduction edge or within 0.6 eV of it, so in a larger cell the band may take its electrons."], "electrons": "one more than O²⁻, OH⁻, H⁻ and H₂ need", "spin's_spread": {"r²SCAN": 0.045, "LAK": 0.037, "HSE06": 0.032}, "atom_with_the_most_spin_in_its_sphere": {"r²SCAN": "In 10", "LAK": "In 10", "HSE06": "In 10"}, "nuclei,_which_are_any_H_and_the_atoms_with_the_most_spin_or_contact_density": [{"nucleus": "¹¹⁵In of atom 10", "neighbours": "O at 2.12, 2.28, 2.28, 2.33 and 2.42 Å; nearest metal Ga at 2.97 Å", "from_the_defect_Å": 2.02, "in_the_perfect_film": "O at 2.03, 2.06, 2.21, 2.31, 2.33 and 2.36 Å; nearest metal Ga at 2.93 Å", "moved_from_there_Å": 0.13, "spin_in_s,_p_and_d": {"r²SCAN": "0.167 0.063 -0.001", "LAK": "0.188 0.074 -0.004", "HSE06": "0.206 0.065 0.002"}, "isotropic_coupling_MHz": {"r²SCAN": 5305, "LAK": 5667, "HSE06": 5926}, "principal_values_MHz": {"r²SCAN": [5241, 5243, 5430], "LAK": [5592, 5594, 5815], "HSE06": [5855, 5858, 6064]}}, {"nucleus": "¹⁷O of atom 152", "neighbours_(and_how_many_O_each_metal_has)": "Ga at 1.84 Å (4 O), In at 2.17 Å (5 O), In at 2.25 Å (5 O), In at 2.42 Å (5 O)", "from_the_defect_Å": 3.09, "in_the_perfect_film": "Ga at 1.85 Å (4 O), In at 2.19 Å (5 O), In at 2.21 Å (6 O), In at 2.34 Å (5 O)", "moved_from_there_Å": 0.22, "spin_in_s,_p_and_d": {"r²SCAN": "0.009 0.045 0.000", "LAK": "0.009 0.049 0.000", "HSE06": "0.010 0.048 0.000"}, "isotropic_coupling_MHz": {"r²SCAN": -80, "LAK": -82, "HSE06": -89}, "principal_values_MHz": {"r²SCAN": [-70, -71, -98], "LAK": [-73, -74, -100], "HSE06": [-79, -79, -109]}}, {"nucleus": "¹⁷O of atom 113", "neighbours_(and_how_many_O_each_metal_has)": "In at 2.11 Å (5 O), In at 2.17 Å (5 O), In at 2.28 Å (5 O), In at 2.33 Å (5 O)", "from_the_defect_Å": 2.75, "in_the_perfect_film": "In at 2.15 Å (5 O), In at 2.19 Å (6 O), In at 2.24 Å (5 O), In at 2.36 Å (6 O)", "moved_from_there_Å": 0.22, "spin_in_s,_p_and_d": {"r²SCAN": "0.008 0.045 0.000", "LAK": "0.008 0.051 0.000", "HSE06": "0.009 0.047 0.000"}, "isotropic_coupling_MHz": {"r²SCAN": -68.9, "LAK": -71.2, "HSE06": -75.1}, "principal_values_MHz": {"r²SCAN": [-60.2, -60.3, -86.2], "LAK": [-62.0, -62.2, -89.4], "HSE06": [-65.5, -65.7, -94.1]}}, {"nucleus": "¹¹⁵In of atom 51", "neighbours": "O at 2.11, 2.11, 2.17, 2.17 and 2.24 Å; nearest metal In at 3.09 Å", "from_the_defect_Å": 2.2, "in_the_perfect_film": "O at 2.07, 2.07, 2.12, 2.28 and 2.34 Å; nearest metal In at 3.18 Å", "moved_from_there_Å": 0.42, "spin_in_s,_p_and_d": {"r²SCAN": "0.013 0.007 0.005", "LAK": "0.012 0.007 0.006", "HSE06": "0.015 0.009 0.005"}, "isotropic_coupling_MHz": {"r²SCAN": 389, "LAK": 332, "HSE06": 423}, "principal_values_MHz": {"r²SCAN": [375, 377, 414], "LAK": [316, 317, 361], "HSE06": [408, 409, 453]}}, {"nucleus": "¹¹⁵In of atom 45", "neighbours": "O at 2.10, 2.11, 2.17, 2.19 and 2.44 Å; nearest metal In at 3.23 Å", "from_the_defect_Å": 3.72, "in_the_perfect_film": "O at 2.12, 2.13, 2.13, 2.15 and 2.34 Å; nearest metal In at 3.22 Å", "moved_from_there_Å": 0.28, "spin_in_s,_p_and_d": {"r²SCAN": "0.006 0.001 0.001", "LAK": "0.005 0.000 0.001", "HSE06": "0.006 0.001 0.001"}, "isotropic_coupling_MHz": {"r²SCAN": 179, "LAK": 138, "HSE06": 170}, "principal_values_MHz": {"r²SCAN": [178, 178, 181], "LAK": [137, 138, 140], "HSE06": [168, 169, 172]}}, {"nucleus": "¹¹⁵In of atom 3", "neighbours": "O at 2.12, 2.12, 2.18, 2.19 and 2.23 Å; nearest metal Ga at 3.30 Å", "from_the_defect_Å": 5.07, "in_the_perfect_film": "O at 2.09, 2.14, 2.18, 2.22 and 2.23 Å; nearest metal Ga at 3.34 Å", "moved_from_there_Å": 0.07, "spin_in_s,_p_and_d": {"r²SCAN": "0.005 0.000 0.000", "LAK": "0.004 0.000 0.000", "HSE06": "0.005 0.000 0.000"}, "isotropic_coupling_MHz": {"r²SCAN": 162, "LAK": 123, "HSE06": 138}, "principal_values_MHz": {"r²SCAN": [161, 161, 163], "LAK": [123, 123, 124], "HSE06": [138, 138, 139]}}], "ESR_pattern's_standard_deviation_mT": {"whole": {"r²SCAN": 547.3, "LAK": 583.3, "HSE06": 610.6}, "without_the_nucleus_that_adds_most": {"r²SCAN": 56.4, "LAK": 45.4, "HSE06": 55.0}}, "run_times": ["r²SCAN single point with spin, and hyperfine couplings, in VASP (179 atoms): 2,413 s on 16 vCPUs (AMD EPYC).", "LAK single point with spin, and hyperfine couplings, in VASP (179 atoms): 2,500 s on 16 vCPUs (Intel Xeon).", "HSE06 single point with spin, and hyperfine couplings, in VASP (179 atoms): 3,601 s on 32 vCPUs (AMD EPYC)."]}